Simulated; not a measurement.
{"formula": "Ca2Pd6P", "space_group": "R-3m", "property": "electric field gradients and quadrupole couplings", "method": {"name": "r²SCAN", "program": "dft", "known_error": "In our tests on 74 crystals, 83 quadrupole couplings of various elements lay typically 10% from the measured ones, and within 25% four times in five, though small ones can be far off."}, "notes": ["The gradients are for atoms at rest. Vzz is the tensor's principal value of largest size. A coupling is the size of eQVzz/h, for the isotope's tabulated quadrupole moment Q (Stone, IAEA, INDC(NDS)-0833, 2021)."], "caution": "Some of these results are doubtful; see the notes after them.", "structure": {"cell": {"a": 5.856, "c": 15.741}, "sites": [["Ca", "6c", 0, 0, 0.2605], ["Pd", "18h", 0.161, 0.839, 0.5717], ["P", "3a", 0, 0, 0]], "relaxed_in": "r²SCAN", "starting_structure": "a guess, made by putting other elements into another crystal's structure, and relaxing or resizing it with learned potentials"}, "values": {"sites": {"Ca": {"Vzz_1e21_V_per_m2": 0.2, "asymmetry": 0.0, "Vzz_axis": "along c", "isotope": "43Ca", "quadrupole_coupling_size_MHz": 0.199, "highest_NQR_line_MHz": 0.043}, "Pd": {"Vzz_1e21_V_per_m2": null}, "P": {"Vzz_1e21_V_per_m2": -1.94, "asymmetry": 0.0}}}, "ground_state": {"method": "r²SCAN", "program": "dft", "energy_above_hull_meV_per_atom": 0, "magnetic_order": "none"}, "notes_on_the_results": {"notes": ["In 10²¹ V/m², Vzz comes out as −6.22 (asymmetry 0.32) at Pd. That isn't given as a value, since it's what is left of large parts that cancel, on which our codes have disagreed.", "At P, a coarser mesh of k-points may change the gradient by up to a quarter, or by 0.04 × 10²¹ V/m² where it is small."]}, "run_times": {"this_property": ["r²SCAN single point with electric field gradients, 2 runs (9 atoms): 9 s (11×11×11 k-mesh) and 13 s (14×14×14 k-mesh) on 16 vCPUs (AMD EPYC)."]}}